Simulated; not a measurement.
{"formula": "AgO", "space_group": "P2_1/c", "property": "refractive index and optical absorption", "method": {"name": "r²SCAN by independent particles, moved to HSE06's gap, without excitons, local fields, phonons or spin–orbit coupling", "program": "dft", "known_error": "In our tests on 54 crystals with direct gaps over 1.2 eV, it missed the refractive index measured below the gap by 3% on average, while Abbe numbers were about a quarter too high, and absorption near the edge was often only half the measured."}, "notes": ["The onsets share the error of HSE06's gap. In our one test on a compound with trivalent Cu, Ag or Au, the mixed-valent AgO, HSE06's gap was a few tenths of an eV narrower than the measured one, though it often overstates other metals' gaps between d levels.", "Coordinates of k are in the reciprocal axes of the conventional cell."], "caution": "Some of these results are doubtful; see the notes after them.", "structure": {"cell": {"a": 5.797, "b": 3.529, "c": 5.535, "beta": 107.12}, "sites": [["Ag", "2a", 0, 0, 0], ["Ag", "2d", 0.5, 0, 0.5], ["O", "4e", 0.2068, 0.1685, 0.7803]], "relaxed_in": "r²SCAN", "starting_structure": "a measured one from the Crystallography Open Database"}, "values": {"refractive_index_at_long_wavelengths": 3.82, "electronic_permittivity": 14.6, "refractive_index_at_589_nm": 3.68, "refractive_index_at_589_nm_by_polarisation": {"at 28° from c": 3.59, "along b": 3.71, "at 45° from a": 3.83}, "birefringence_at_long_wavelengths": 1.513, "birefringence_at_589_nm": 0.24, "abbe_number": null, "onset_of_direct_absorption_at_1_per_μm_eV": 1.09, "onset_above_band_gap_eV": 0.22, "onset_of_direct_absorption_at_10_per_μm_eV": 1.1, "direct_absorption_at_589_nm_per_μm": 40, "efficiency_of_an_ideal_solar_cell_0.5_μm_thick_by_direct_absorption_percent": 23.7}, "ground_state": {"method": "r²SCAN", "program": "dft", "energy_above_hull_meV_per_atom": 0, "magnetic_order": "none"}, "notes_on_the_results": {"notes": ["Every transition is moved up by 0.64 eV, which makes the least direct gap 1.09 eV, as in HSE06. The band gap in HSE06 is 0.87 eV, and without phonons nothing is absorbed between the two.", "The transition across r²SCAN's least direct gap, at a point near k = (0.27, 0, −0.21), is weak: its Kane energy 2|p|²/m is 0.55 eV, as a mean over polarisations. No transition at that point up to 3.0 eV higher has a mean Kane energy of 1 eV. But absorption is strong just above that gap, so the transition across the least direct gap doesn't describe the edge.", "Some polarisation reaches 1 per μm at 1.09 eV, and at 1.18 eV all of them do, a spread of 0.09 eV.", "Up to 8 eV, the mean ε₂, smoothed, has peaks of 14 at 1.3 eV, 16 at 2.3 eV and 3.8 at 5.9 eV.", "Light of 589 nm lies above the direct gap, so the index there is the real part of a complex one, which we haven't tested and which can change fast with the wavelength. The mean index doesn't rise from 656 nm to 486, where it is 3.81 and 2.84, so it has no Abbe number.", "Sunlight (AM1.5G) offers 52.1 mA/cm² above the band gap of 0.87 eV, of which a film 500 nm thick on a mirror, with no reflection at its front, absorbs 44.5. With only the radiative loss of a perfect absorber with that gap, a film's efficiency would be 23.7%. That is as uncertain as the absorption near the edge.", "The shift exceeds the gap that it corrects, so the strength of the absorption near the edge is uncertain.", "In hindsight, the test on AgO probably shows no error of HSE06's.", "The remaining notes are on the crystal's structure and ground state.", "In r²SCAN, a gap as narrow as this crystal's is often half the real one, or less."]}, "run_times": {"this_property": ["HSE06 single point with band energies (8 atoms, 128 k-points, bands at 2 k-points): 50 s on 16 vCPUs (AMD EPYC).", "HSE06 single point (8 atoms, 128 k-points): 17 s on 16 vCPUs (AMD EPYC).", "r²SCAN single point with independent-particle optics, 2 runs (8 atoms, 288 k-points): 11 s (1 k-point for the optics, 10 empty bands) and 5.4 min (25 empty bands) on 4 vCPUs (AMD EPYC).", "Together these used 40 vCPU-minutes."]}}